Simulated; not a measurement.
{"formula": "FeCo", "space_group": "Pm-3m", "property": "relaxed structure and formation energy", "method": {"name": "r²SCAN", "program": "dft", "known_error": "On magnetic metals in our tests, it missed measured formation enthalpies by 0.08 eV per atom and volumes by 2% on average."}, "notes": ["A learned potential took the relaxation's first steps, and DFT finished it. No distortion of lower symmetry was looked for, except any that an order of spins or orbitals brings, so the crystal may be unstable against one.", "The hull is built from a list of measured and predicted phases of these elements, in the same method. Most of those were relaxed by a learned potential and then loosely by DFT, which in a few left the potential's cell as it was.", "In our tests the cohesive energies of 22 transition metals missed by 0.4 eV per atom on average, and a compound carries its elements' errors in proportion.", "The states at the Fermi level are averaged over about 0.1 eV.", "The formation energy is relative to ferromagnetic bcc Fe and ferromagnetic fcc Co (lower in r²SCAN than its usual form).", "r²SCAN puts the magnetic metals Cr, Fe and Co too low in energy beside many of their compounds, so one that has been made can seem unstable, most of all where that element is among its competing phases. In our tests, the formation energies of CoSb, Co₂P, Zr₂Co, HfCo₂, FeGe, FeSi and Cr₃Si lay about 0.1 to 0.2 eV per atom above measured ones, but those of Pt's alloys with Cr or Fe (CrPt₃, FePt, FePt₃ and Fe₃Pt) lay about as far below.", "r²SCAN can give a metal moments that are too large, or that the real one lacks, and can choose the wrong order."], "values": {"formation_energy_eV_per_atom": -0.219, "energy_above_hull_meV_per_atom": 0, "cohesive_energy_eV_per_atom": 4.91, "band_gap_eV": 0.0, "states_at_fermi_level_per_eV_per_atom": 0.32, "unenhanced_sommerfeld_coefficient_mJ_per_K2_per_mol_of_atoms": 0.75, "density_g_per_cm3": 8.34, "volume_Å3_per_atom": 11.43, "magnetic_order": "ferromagnetic", "kind_of_order_is_decided_in_this_method": true, "net_moment_μB_per_formula_unit": 4.82, "dimensions_of_bonding": 3, "is_polar": false, "nearest_neighbours_Å": {"Fe–Co": 2.46}, "neighbours": {"Fe": "8 Co at 2.46 Å and 6 Fe at 2.84 Å", "Co": "8 Fe at 2.46 Å and 6 Co at 2.84 Å"}, "lowest_mixture_of_other_formulas": [{"formula": "Fe9Co7", "space_group": "Pm-3m", "share_of_atoms": 0.533, "formation_energy_eV_per_atom": -0.205, "structure_is_from": "the Materials Project"}, {"formula": "Fe3Co4", "space_group": "I4/mmm", "share_of_atoms": 0.467, "formation_energy_eV_per_atom": -0.189, "structure_is_from": "Alexandria"}], "energy_above_that_mixture_meV_per_atom": -21}, "measured": ["Measured at an unlisted temperature: a = 2.857 Å (Bayliss, The Canadian Mineralogist 28, 751, 1990; COD 9004229). The relaxed volume is 2.0% smaller.", "The measured magnetic order is ferromagnetic (quoted by Gerasimov et al., arXiv:1907.06613, 2019).", "The measured net moment is 4.85 μB per formula unit, at room temperature, by vibrating sample magnetometry, on an annealed powder (Rajesh et al., Scientific Reports, 2018).", "The measured temperature of disordering is 1003 K (quoted by Rajesh et al., Scientific Reports, 2018).", "A real order can be non-collinear, or repeat over a longer distance than any of the few arrangements that are calculated.", "A measured moment includes the orbital part, which a calculation without spin–orbit coupling leaves out.", "Measured on FeCo (phase not stated): band gap 0 eV (metallic, no gap).", "Measured: density 8.2 g/cm³ (wairauite).", "Measured: density 8.23 g/cm³ (wairauite, calculated from X-ray cell).", "Measured: net moment 2.42 μB/atom (at room temperature, by vibrating sample magnetometry, on an annealed powder).", "Measured: saturation moment per atom 2.5 μB (ordered CsCl type, 298 K, atomically ordered, approximate value).", "Measured: saturation moment per atom 2.35 μB (CsCl type (B2), atomically ordered).", "Measured: volume 11.66 Å³/atom (diffraction)."], "structure": {"cell": {"a": 2.838}, "sites": [["Fe", "1a", 0, 0, 0], ["Co", "1b", 0.5, 0.5, 0.5]], "relaxed_in": "r²SCAN", "before_relaxation": {"source": "a measured one from the Crystallography Open Database", "space_group": "Pm-3m", "cell": {"a": 2.857}, "sites": [["Fe", "1a", 0, 0, 0], ["Co", "1b", 0.5, 0.5, 0.5]]}}, "notes_on_the_results": {"notes": ["Learned potentials relaxed some other structures of this formula and put them higher, and DFT didn't calculate them. The nearest is in space group Cmmm, and is estimated to lie about 115 meV per atom higher.", "The relaxed crystal is itself among the listed phases, one from the Materials Project, and the Materials Project or the COD lists a sample in its space group."]}, "run_times": {"relaxation_and_ground_state": ["r²SCAN single point, 11 runs: from 2 s (2 atoms, 500 k-points, spin-polarised) to 1.9 min (8 atoms, 864 k-points, spin-polarised, light settings) on 4 vCPUs (Intel Xeon), summing to 6.2 min.", "r²SCAN single point, 2 runs (8 atoms, spin-polarised): 12 s (864 k-points, light settings) and 17 s (936 k-points) on 16 vCPUs (Intel Xeon).", "r²SCAN relaxation, 3 runs (spin-polarised): from 37 s (2 atoms, 9,826 k-points, 4 steps) to 4.2 min (4 atoms, 810 k-points, 8 steps) on 4 vCPUs (Intel Xeon), summing to 5.7 min.", "r²SCAN relaxation, 3 runs (spin-polarised): from 30 s (4 atoms, 784 k-points, 9 steps) to 2.3 min (4 atoms, 4,608 k-points, 6 steps) on 16 vCPUs (Intel Xeon), summing to 3.5 min.", "r²SCAN single point with band energies (2 atoms, 9,826 k-points, bands at 285 k-points, spin-polarised): 12 s on 4 vCPUs (Intel Xeon).", "Together these used 1.9 vCPU-hours."]}}